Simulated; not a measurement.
{"formula": "CdSe", "space_group": "Pm-3n", "property": "effective masses", "method": {"name": "r²SCAN+rVV10 without spin–orbit coupling or phonons, as the bare bands' conductivity masses, averaged over each edge's carriers at 300 K", "program": "The DFT code and BoltzTraP2 26.3.1", "known_error": "In our tests against HSE06 with spin–orbit coupling, r²SCAN's mean masses were 8% off for the electrons of 12 semiconductors and 13% off for the holes of nine, which were mostly too light."}, "notes": ["The distance to the next band is the least at one k-point, among the states within 0.1 eV of the edge.", "Spin–orbit coupling splits a degenerate valence top, and in our tests on nine cubic crystals made the holes' density-of-states mass 1.8 times lighter.", "The remaining notes are on the crystal's structure and ground state.", "The gap in r²SCAN+rVV10 is typically 20 to 30% too narrow, by our tests."], "caution": "The crystal's structure or ground state is in some doubt; see the notes after the results.", "values": {"electron_mass_mₑ": 0.13, "electron_density_of_states_mass_mₑ": 0.13, "effective_density_of_conduction_states_at_300_K_per_cm3": 1.1e+18, "conduction_bottom_at": "Γ", "distance_to_the_next_conduction_band_eV": 1.91, "hole_mass_mₑ": 0.62, "hole_density_of_states_mass_mₑ": 2.4, "effective_density_of_valence_states_at_300_K_per_cm3": 9.6e+19, "valence_top_at": "Γ", "distance_to_the_next_valence_band_eV": 0.0}, "measured": ["Measured on CdSe (wurtzite, P63mc): electron mass 0.13 m_e (300 K).", "Measured on CdSe (phase not stated): electron mass 0.13 m_e (4 K).", "Measured on CdSe (P63mc): electron mass 0.13 m_e (mean value).", "Measured on CdSe (P63mc): hole mass 0.6 m_e.", "Measured on CdSe (P63mc): hole mass 0.6 m_e (density-of-states)."], "structure": {"cell": {"a": 7.514}, "sites": [["Cd", "6c", 0.25, 0, 0.5], ["Se", "6d", 0.25, 0.5, 0]], "relaxed_in": "r²SCAN+rVV10", "starting_structure": "a calculated one from the Alexandria database"}, "ground_state": {"method": "r²SCAN+rVV10", "program": "dft", "energy_above_hull_meV_per_atom": 139, "magnetic_order": "none"}, "notes_on_the_results": {"notes": ["Three bands meet at the valence top, to within 5 meV.", "The remaining notes are on the crystal's structure and ground state.", "The crystal lies 139 meV per atom above another structure of this formula, a measured one (COD 9016056) in space group P6_3mc."]}, "run_times": {"this_property": ["r²SCAN+rVV10 single point with band energies, 2 runs (12 atoms, 3×3×3 k-mesh, bands at 14 k-points): 12 to 13 s each on 4 vCPUs (AMD EPYC).", "r²SCAN+rVV10 single point with band energies, 5 runs (12 atoms, 3×3×3 k-mesh): from 12 s (bands at 65 k-points) to 32 s (bands at 153 k-points) on 16 vCPUs (AMD EPYC), summing to 1.9 min.", "BoltzTraP2, band interpolation and Boltzmann transport (12 atoms, 4 bands, 447 irreducible k-points): 8 s on 4 vCPUs (AMD EPYC).", "Together these used 32 vCPU-minutes."]}}